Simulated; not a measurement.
{"formula": "C10H15N9Zn", "space_group": "P-1", "property": "relaxed structure and formation energy", "method": {"name": "r²SCAN+rVV10", "program": "dft", "known_error": "On molecular and organic crystals with hydrogen in our tests, none with a Hubbard U, it put 14 formation energies 0.1 eV per atom below their measured enthalpies, and made volumes 5% too small, on average. Its competing phases and elements may have used any of our builds. Put on one zero, their energies agreed within 0.13 meV per atom in nine of ten, but about one magnetic run in fifty ended in another state."}, "notes": ["The hull is built from a list of measured and predicted phases of these elements, in the same method. Most of those were relaxed by a learned potential and then loosely by DFT, which in a few left the potential's cell as it was.", "The formation energy leaves out zero-point energy, which matters with so much hydrogen.", "The cohesive energy is relative to free atoms, and not to free molecules.", "An organic compound can lie far above the hull and still keep, since its bonds change only over high barriers.", "The groups are judged by their atoms' distances, and leave out bonds to metals.", "A label such as C1 counts that element's sites, in the structure's order.", "The formation energy is relative to hcp Zn, graphite, N₂ molecules and H₂ molecules.", "Our list of phases has no other structure of this formula, so none was compared.", "r²SCAN makes azides too stable beside N₂. In our tests without dispersion, 11 metal azides all came out below their measured formation enthalpies (Gray and Waddington, 1956, Proc. R. Soc. Lond. A 235, 106), by 0.5 to 1.1 eV for each N₃ group. So an azide can seem stable though the real one would release energy by giving off N₂.", "In a crystal of molecules, the gap in r²SCAN+rVV10 was typically 35 to 45% narrower than by G₀W₀ in our tests."], "structure": {"cell": {"a": 7.035, "b": 9.254, "c": 11.385, "alpha": 70.69, "beta": 73.88, "gamma": 71.43}, "sites": [["Zn", "2i", 0.2208, 0.1031, 0.2691], ["C", "2i", 0.0286, 0.2212, 0.8989], ["C", "2i", 0.0176, 0.5963, 0.6785], ["C", "2i", 0.0609, 0.0075, 0.8159], ["C", "2i", 0.0838, 0.2082, 0.5123], ["C", "2i", 0.151, 0.0885, 0.8591], ["C", "2i", 0.1787, 0.8657, 0.7735], ["C", "2i", 0.1856, 0.666, 0.6794], ["C", "2i", 0.1781, 0.7343, 0.1042], ["C", "2i", 0.256, 0.8222, 0.149], ["C", "2i", 0.3229, 0.3445, 0.3598], ["N", "2i", 0.0887, 0.8057, 0.7257], ["N", "2i", 0.1492, 0.2801, 0.377], ["N", "2i", 0.1392, 0.9477, 0.1893], ["N", "2i", 0.3031, 0.4491, 0.961], ["N", "2i", 0.3418, 0.33, 0.0369], ["N", "2i", 0.3911, 0.2058, 0.1111], ["N", "2i", 0.4001, 0.9386, 0.3807], ["N", "2i", 0.4739, 0.8067, 0.3696], ["N", "2i", 0.4517, 0.322, 0.6365], ["H", "2i", 0.0354, 0.8513, 0.4735], ["H", "2i", 0.0481, 0.4579, 0.2239], ["H", "2i", 0.0248, 0.2976, 0.5662], ["H", "2i", 0.0928, 0.289, 0.9324], ["H", "2i", 0.0826, 0.5036, 0.6281], ["H", "2i", 0.2152, 0.1207, 0.5478], ["H", "2i", 0.2726, 0.7006, 0.5834], ["H", "2i", 0.2837, 0.4369, 0.4092], ["H", "2i", 0.2788, 0.634, 0.0707], ["H", "2i", 0.3122, 0.0451, 0.8629], ["H", "2i", 0.2906, 0.578, 0.7383], ["H", "2i", 0.3373, 0.8177, 0.7856], ["H", "2i", 0.376, 0.3942, 0.259], ["H", "2i", 0.4168, 0.7903, 0.1527], ["H", "2i", 0.445, 0.2482, 0.3984]], "relaxed_in": "r²SCAN+rVV10", "before_relaxation": {"source": "a measured one from the Crystallography Open Database", "space_group": "P-1", "cell": {"a": 7.259, "b": 9.34, "c": 11.835, "alpha": 71.22, "beta": 76.05, "gamma": 70.26}, "sites": [["Zn", "2i", 0.2238, 0.1039, 0.267], ["C", "2i", 0.0137, 0.2203, 0.9003], ["C", "2i", 0.0287, 0.6011, 0.6751], ["C", "2i", 0.051, 0.0114, 0.8176], ["C", "2i", 0.0873, 0.2024, 0.5054], ["C", "2i", 0.1354, 0.092, 0.859], ["C", "2i", 0.1677, 0.8717, 0.7729], ["C", "2i", 0.1835, 0.6716, 0.6821], ["C", "2i", 0.1854, 0.7382, 0.0998], ["C", "2i", 0.2597, 0.8255, 0.1434], ["C", "2i", 0.3027, 0.3456, 0.3639], ["N", "2i", 0.0816, 0.809, 0.7303], ["N", "2i", 0.141, 0.2766, 0.3769], ["N", "2i", 0.1443, 0.9484, 0.1851], ["N", "2i", 0.2908, 0.4335, 0.9683], ["N", "2i", 0.3312, 0.3228, 0.0458], ["N", "2i", 0.3831, 0.2074, 0.1225], ["N", "2i", 0.3946, 0.9319, 0.3776], ["N", "2i", 0.4629, 0.8025, 0.3689], ["N", "2i", 0.4689, 0.3257, 0.6327], ["H", "2i", 0.0139, 0.8469, 0.4856], ["H", "2i", 0.0169, 0.4563, 0.2445], ["H", "2i", 0.039, 0.2813, 0.5494], ["H", "2i", 0.0671, 0.2779, 0.9281], ["H", "2i", 0.0874, 0.527, 0.6259], ["H", "2i", 0.2018, 0.1244, 0.5363], ["H", "2i", 0.2565, 0.7031, 0.6026], ["H", "2i", 0.26, 0.4221, 0.4099], ["H", "2i", 0.2696, 0.6531, 0.0713], ["H", "2i", 0.2713, 0.0612, 0.8592], ["H", "2i", 0.2761, 0.5947, 0.7345], ["H", "2i", 0.3028, 0.8309, 0.7762], ["H", "2i", 0.3373, 0.3957, 0.2804], ["H", "2i", 0.3954, 0.7971, 0.1437], ["H", "2i", 0.4159, 0.2637, 0.3931]]}}, "values": {"formation_energy_eV_per_atom": 0.016, "energy_above_hull_meV_per_atom": 258, "cohesive_energy_eV_per_atom": 4.47, "band_gap_eV": 2.19, "gap_is_direct": false, "least_direct_gap_eV": 2.2, "density_g_per_cm3": 1.67, "volume_Å3_per_atom": 9.29, "magnetic_order": "none", "covalent_groups_of_non_metals_per_formula_unit": {"C10H15N3": 1, "N3": 2}, "dimensions_of_bonding": 0, "is_polar": false, "nearest_neighbours_Å": {"C–H": 1.08, "N–N": 1.16, "C–N": 1.27, "Zn–N": 1.98}, "neighbours": {"Zn": "5 N at 1.98 to 2.21 Å [2 more N at 2.82 to 2.89 Å]", "C1, C5 and C8": "1 H at 1.08 Å and 2 C at 1.39 Å (C–C–C 118 to 119°)", "C2 and C7": "2 H at 1.09 to 1.10 Å (108° apart), 1 N at 1.45 to 1.47 Å and 1 C at 1.52 Å (N–C–C 108 to 111°)", "C3": "1 N at 1.35 Å and 2 C at 1.39 and 1.46 Å", "C4 and C10": "3 H at 1.09 to 1.10 Å and 1 N at 1.46 to 1.47 Å", "C6 and C9": "1 H at 1.08 to 1.09 Å, 1 N at 1.27 to 1.33 Å and 1 C at 1.39 to 1.46 Å (N–C–C 118 to 122°)", "N1": "2 C at 1.27 and 1.45 Å (124° apart) and 1 Zn at 2.06 Å", "N2": "3 C (1 at 1.46 and 2 at 1.47 Å) and 1 Zn at 2.21 Å", "N3": "2 C at 1.33 and 1.35 Å (119° apart) and 1 Zn at 2.21 Å", "N4 and N9": "1 N at 1.16 Å", "N5 and N8": "2 N at 1.16 to 1.20 Å (177° apart)", "N6 and N7": "1 N at 1.19 to 1.20 Å and 1 Zn at 1.98 to 1.99 Å (N–N–Zn 123 to 128°)", "H1, H2, H3, H4, H5, H6, H7, H8, H9, H10, H11, H12, H13, H14 and H15": "1 C at 1.08 to 1.10 Å"}, "lowest_mixture_of_other_formulas": [{"formula": "C3H6N6", "space_group": "P2_1/c", "share_of_atoms": 0.357, "formation_energy_eV_per_atom": -0.23}, {"formula": "NH3", "space_group": "P2_13", "share_of_atoms": 0.229, "formation_energy_eV_per_atom": -0.365, "structure_is_from": "the Materials Project"}, {"formula": "C", "share_of_atoms": 0.214}, {"formula": "Zn(NH2)2", "space_group": "I4_1/acd", "share_of_atoms": 0.2, "formation_energy_eV_per_atom": -0.384, "structure_is_from": "the Materials Project"}], "energy_above_that_mixture_meV_per_atom": 258}, "measured": ["Measured at an unlisted temperature: a = 7.259 Å, b = 9.340 Å, c = 11.835 Å, α = 71.22°, β = 76.05° and γ = 70.26° (Fang et al., CrystEngComm, 2011; COD 7205389). The relaxed volume is 8.0% smaller. In the measured cell, the relaxed fractional coordinates put every atom but H within 0.19 Å of its measured place, and every H within 0.33 Å. A measured place of H is often rough, above all where it was found with X-rays, which hardly see H and put it too near the atom that it is bonded to. One N atom's nearest N in the measured crystal lies at 1.17 Å, and in the relaxed one those two lie 1.20 Å apart. Either the calculation or the measurement may be at fault, since published coordinates are often much less sure than the cell."], "notes_on_the_results": {"notes": ["DFT reaches this structure both by itself and after a learned potential has taken the relaxation's first steps. No distortion of lower symmetry was looked for, except any that an order of spins or orbitals brings, so the crystal may be unstable against one.", "Its volume ends 8% smaller than in the measured structure from which it began. The calculation leaves out thermal and zero-point expansion.", "The strongest bonds, judged by their lengths, form separate ZnC₁₀N₉H₁₅ groups, and the shortest contact between those is H–H at 2.26 Å. Between atoms other than H it is C–N at 3.25 Å.", "No moments survive from a start with parallel spins.", "The band gap is indirect, from a point near k = (0.29, 0.08, 0.06) to the zone-boundary point k = (0.5, 0, 0). At their nearest, the two edges' k-points lie 0.23 Å⁻¹ apart. The least direct gap lies at a point near k = (0.37, 0.11, 0.01). Here k is in the reciprocal axes of the conventional cell."]}, "run_times": {"relaxation_and_ground_state": ["The learned potential PET-MAD, first guess at the structure, which DFT may not use (70 atoms): 53 s on 4 vCPUs (AMD EPYC).", "r²SCAN+rVV10 single point, 2 runs (70 atoms, 18 k-points, spin-polarised): 17 to 19 s each on 16 vCPUs (AMD EPYC).", "r²SCAN+rVV10 relaxation, 5 runs (70 atoms): from 6 s (12 k-points, 2 steps) to 44 s (18 k-points, 14 steps) on 16 vCPUs, summing to 2.1 min.", "r²SCAN+rVV10 single point with band energies, 3 runs (70 atoms, 18 k-points): from 15 s (bands at 30 k-points) to 62 s (bands at 96 k-points) on 16 vCPUs, summing to 99 s.", "Together these used 73 vCPU-minutes."]}}